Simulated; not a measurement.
{"formula": "CsFeP2S7", "space_group": "C2", "property": "effective masses", "method": {"name": "r²SCAN+rVV10 without spin–orbit coupling or phonons, as the bare bands' conductivity masses, averaged over each edge's carriers at 300 K", "program": "The DFT code and BoltzTraP2 26.3.1"}, "notes": ["A carrier's mass is the harmonic mean over directions.", "The distance to the next band is the least at one k-point, among the states within 0.1 eV of the edge.", "The moments are held in their order, which a real crystal may have lost at 300 K. Another order, even of nearly the same energy, can halve or double a heavy mass.", "Values are capped at 50 mₑ. A heavier mass is only rough, and the interpolation's noise can make it far too light.", "The remaining notes are on the crystal's structure and ground state.", "Without a U, the gap in r²SCAN+rVV10 of a compound with moments on an open d shell can be several times too narrow.", "r²SCAN+rVV10 can choose the wrong magnetic order, or give one to a crystal that really has none."], "caution": "Some of these results are doubtful; see the notes after them.", "structure": {"cell": {"a": 8.627, "b": 9.58, "c": 6.686, "beta": 97.99}, "sites": [["Cs", "2a", 0, 0, 0], ["Fe", "2b", 0, 0.5963, 0.5], ["P", "4c", 0.1974, 0.2447, 0.5784], ["S", "2b", 0, 0.1092, 0.5], ["S", "4c", 0.1325, 0.4143, 0.7237], ["S", "4c", 0.1587, 0.6244, 0.2273], ["S", "4c", 0.1934, 0.7687, 0.6669]], "relaxed_in": "r²SCAN+rVV10", "starting_structure": "a calculated one from the Alexandria database"}, "values": {"electron_mass_mₑ": 6.0, "electron_masses_by_direction_mₑ": {"along a": 2.3, "along b": 17, "normal to the ab plane": "over 50"}, "electron_density_of_states_mass_mₑ": 6.1, "effective_density_of_conduction_states_at_300_K_per_cm3": 3.8e+20, "distance_to_the_next_conduction_band_of_its_spin_eV": 0.13, "hole_mass_mₑ": 2.9, "hole_masses_by_direction_mₑ": {"at 7° from [10−1]": 2.3, "along b": 3.0, "at 8° from [101]": 3.8}, "hole_density_of_states_mass_mₑ": 2.5, "effective_density_of_valence_states_at_300_K_per_cm3": 9.6e+19, "distance_to_the_next_valence_band_of_its_spin_eV": 0.02}, "ground_state": {"method": "r²SCAN+rVV10", "program": "dft", "energy_above_hull_meV_per_atom": 6, "magnetic_order": "antiferromagnetic"}, "notes_on_the_results": {"notes": ["Electrons: 2.30 mₑ along a, 16.7 along b and 110 normal to the ab plane, with a harmonic mean of 5.95. Their density-of-states mass, with all bands and valleys, is 6.12 mₑ. At the edge's own wavevector, the next band of its spin lies 0.28 eV higher. Among the states within 0.1 eV of the edge, that vertical distance falls to about 0.13 eV.", "The gap of these bands, 0.84 eV, is well under HSE06's, 2.17, but HSE06 can overstate the gaps of such compounds, so either may be the nearer.", "The magnetic cell is twice as large as the crystal's primitive cell. That folds the bands, so the next band can be the same one, brought from another wavevector."], "on_the_method": {"known_error": "We have no test on magnets or on bands as narrow as its electrons', whose masses depend strongly on the functional, and whose real carriers often hop as small polarons."}}, "run_times": {"this_property": ["r²SCAN+rVV10 single point with band energies, 5 runs (22 atoms, 84 k-points, spin-polarised): from 86 s (bands at 38 k-points) to 7.0 min (bands at 320 k-points) on 16 vCPUs (Intel Xeon), summing to 18 min.", "BoltzTraP2, band interpolation and Boltzmann transport (22 atoms, 12 bands, 364 irreducible k-points): 5 s on 4 vCPUs (Intel Xeon).", "Together these used 4.9 vCPU-hours."]}}